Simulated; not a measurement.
{"formula": "CoRhIr2", "space_group": "Cm", "property": "Mössbauer parameters", "of": {"nucleus": "193Ir"}, "method": {"name": "r²SCAN", "program": "dft", "known_error": "These runs use the DFT code's usual PAW data, as the ground state did."}, "notes": ["The hyperfine field rests on the calculated magnetic order, leaves out its orbital and dipolar parts, which can be as large, and isn't given as a value. It has hardly been tested at this nucleus, and may be several times off.", "Spin–orbit coupling is left out, which can move the gradients at and beside Ir. In our tests it moved some heavy elements' by next to nothing, and Bi's in Bi₂Se₃ by over half.", "The gradients are those of the magnetic state, whose order, uneven filling of the orbitals or slight distortion can give a site a gradient or an asymmetry that the structure's symmetry forbids.", "A range runs over a site's atoms, which the magnetic state makes differ.", "The remaining notes are on the crystal's structure and ground state.", "r²SCAN puts the magnetic metals Cr, Fe and Co too low in energy beside many of their compounds, so one that has been made can seem unstable, most of all where that element is among its competing phases.", "r²SCAN can give a metal moments that are too large, or that the real one lacks, and can choose the wrong order."], "caution": "Some of these results are doubtful; see the notes after them.", "structure": {"cell": {"a": 8.821, "b": 2.685, "c": 4.597, "beta": 100.29}, "sites": [["Co", "2a", 0, 0, 0], ["Rh", "2a", 0.2497, 0, 0.7592], ["Ir", "2a", 0.4975, 0, 0.497], ["Ir", "2a", 0.7483, 0, 0.2543]], "relaxed_in": "r²SCAN", "starting_structure": "a calculated one from the Alexandria database"}, "values": {"sites": {"Ir1": {"isomer_shift_mm_per_s": 0.52, "quadrupole_splitting_mm_per_s": 1.24, "Vzz_1e21_V_per_m2": 7.87, "asymmetry": {"from": 0.36, "to": 0.41}, "Vzz_axis": "at 31° to its shortest bond (to Ir)", "contact_hyperfine_field_T": null}, "Ir2": {"isomer_shift_mm_per_s": 0.67, "quadrupole_splitting_mm_per_s": {"from": -0.2, "to": 0.28}, "Vzz_1e21_V_per_m2": {"from": -1.23, "to": 1.79}, "asymmetry": {"from": 0.22, "to": 0.56}, "contact_hyperfine_field_T": null}}, "mean_isomer_shift_mm_per_s": 0.6}, "ground_state": {"method": "r²SCAN", "program": "dft", "energy_above_hull_meV_per_atom": 27, "magnetic_order": "antiferromagnetic"}, "notes_on_the_results": {"notes": ["The parameters are for atoms at rest. Velocities are for the γ ray of 73 keV. The splitting has the sign of eQVzz, for the ground level's tabulated quadrupole moment Q of +751 mb (Stone, IAEA, INDC(NDS)-0833, 2021). A site's number counts its element's sites in the structure's order.", "At Ir1 the calculation gives a contact hyperfine field of size 3.6 to 11.2 T.", "At Ir2, a coarser mesh of k-points changes the quadrupole splitting by 0.05 mm/s.", "At Ir2 the calculation gives a contact hyperfine field of size 13.0 to 15.0 T.", "By Löwdin's projections in the DFT code, Ir1's d orbitals hold 7.91 electrons, and dxy + dx²−y² − (dxz + dyz)/2 − dz² is +0.13, with z along the axis of Vzz; Ir2's d orbitals hold 7.88 electrons, and dxy + dx²−y² − (dxz + dyz)/2 − dz² is −0.01, with z along the axis of Vzz. These counts move charge from anions to cations, so they compare only between sites with like neighbours, and to about 0.03 electron. A positive imbalance makes Vzz more positive, but uneven p orbitals, which aren't counted, often outweigh it.", "The isomer shift is against Ir metal, from the density at the nucleus by a straight line that is fitted to the measured shifts of 7 sites. So few sites make the known error itself unsure, and five of them are complex ions, which we calculated in salts of our own choice."]}, "run_times": {"this_property": ["r²SCAN single point with electric field gradients (16 atoms, 840 k-points, spin-polarised): 4.0 min on 16 vCPUs (Intel Xeon).", "r²SCAN single point with electric field gradients on a coarser k-mesh as a check (16 atoms, 432 k-points, spin-polarised): 2.4 min on 16 vCPUs (Intel Xeon).", "r²SCAN single point (16 atoms, 1,080 k-points, spin-polarised): 7.2 min on 16 vCPUs (Intel Xeon).", "Together these used 3.6 vCPU-hours."]}}